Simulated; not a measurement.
{"formula": "EuScGe", "space_group": "I4/mmm", "property": "relaxed structure and formation energy", "method": {"name": "r²SCAN", "program": "dft", "known_error": "On alloys and other crystals with few anions or none in our tests, it missed measured formation enthalpies by 0.05 eV per atom and volumes by 1.5% on average. Its competing phases and elements may have used one too. Put on one zero, their energies agreed within 0.13 meV per atom in nine of ten, but about one magnetic run in fifty ended in another state."}, "notes": ["A learned potential took the relaxation's first steps, and DFT finished it. No distortion of lower symmetry was looked for, except any that an order of spins or orbitals brings, so the crystal may be unstable against one.", "The hull is built from a list of measured and predicted phases of these elements, in the same method. Most of those were relaxed by a learned potential and then loosely by DFT, which in a few left the potential's cell as it was.", "In our tests the cohesive energies of 22 transition metals missed by 0.4 eV per atom on average, and a compound carries its elements' errors in proportion.", "The states at the Fermi level are averaged over about 0.1 eV.", "Our list of phases has no other structure of this formula, so none was compared.", "r²SCAN puts Eu's filled 4f levels too high, which narrows the gap of a compound of divalent Eu or closes it, and its volume can be 5% too small.", "r²SCAN can choose the wrong magnetic order in a metal."], "structure": {"cell": {"a": 4.386, "c": 15.999}, "sites": [["Eu", "4e", 0, 0, 0.1756], ["Sc", "4c", 0, 0.5, 0], ["Ge", "4e", 0, 0, 0.3809]], "relaxed_in": "r²SCAN", "before_relaxation": {"source": "a calculated one from the Materials Project", "space_group": "I4/mmm", "cell": {"a": 4.382, "c": 16.094}, "sites": [["Eu", "4e", 0, 0, 0.176], ["Sc", "4c", 0, 0.5, 0], ["Ge", "4e", 0, 0, 0.3802]]}}, "values": {"formation_energy_eV_per_atom": -0.752, "energy_above_hull_meV_per_atom": 16, "cohesive_energy_eV_per_atom": 4.11, "band_gap_eV": 0.0, "states_at_fermi_level_per_eV_per_atom": 0.34, "unenhanced_sommerfeld_coefficient_mJ_per_K2_per_mol_of_atoms": 0.8, "density_g_per_cm3": 5.82, "volume_Å3_per_atom": 25.64, "magnetic_order": "antiferromagnetic", "kind_of_order_is_decided_in_this_method": true, "net_moment_μB_per_formula_unit": 0.0, "dimensions_of_bonding": 3, "is_polar": false, "nearest_neighbours_Å": {"Sc–Ge": 2.91, "Eu–Ge": 3.23}, "neighbours": {"Eu": "5 Ge (4 at 3.23 and 1 at 3.28 Å), 4 Sc at 3.56 Å and 4 Eu at 3.91 Å", "Sc": "4 Ge at 2.91 Å, 4 Sc at 3.10 Å and 4 Eu at 3.56 Å", "Ge": "4 Sc at 2.91 Å and 5 Eu (4 at 3.23 and 1 at 3.28 Å)"}, "shortest_distances_of_other_pairs_Å": {"Ge–Ge": 3.81}, "lowest_mixture_of_other_formulas": [{"formula": "Sc5Ge3", "space_group": "P6_3/mcm", "share_of_atoms": 0.533, "formation_energy_eV_per_atom": -0.919, "structure_is_from": "the Materials Project"}, {"formula": "Eu2Ge", "space_group": "Pnma", "share_of_atoms": 0.4, "formation_energy_eV_per_atom": -0.693, "structure_is_from": "the Materials Project"}, {"formula": "Eu", "share_of_atoms": 0.067}], "energy_above_that_mixture_meV_per_atom": 16}, "notes_on_the_results": {"notes": ["The formation energy is relative to distorted bcc Eu (antiferromagnetic in r²SCAN), hcp Sc (ferromagnetic in r²SCAN, unlike the real metal; the moments lower it by about 40 meV per atom) and diamond Ge.", "The relaxed crystal is itself among the listed phases, one from the Materials Project, and the Materials Project or the COD lists a sample in its space group."]}, "run_times": {"relaxation_and_ground_state": ["r²SCAN single point, 8 runs (spin-polarised): from 9 s (6 atoms, 64 k-points) to 30 s (12 atoms, 196 k-points, light settings) on 4 vCPUs (AMD EPYC), summing to 2.8 min.", "r²SCAN single point, 5 runs (12 atoms, spin-polarised): from 12 s (200 k-points, light settings) to 25 s (288 k-points, light settings) on 16 vCPUs (AMD EPYC), summing to 95 s.", "r²SCAN relaxation, 2 runs (spin-polarised): 9 s (6 atoms, 243 k-points, 5 steps) and 24 s (12 atoms, 363 k-points, 4 steps) on 16 vCPUs (AMD EPYC).", "r²SCAN single point with band energies (12 atoms, 363 k-points, bands at 102 k-points, spin-polarised): 45 s on 16 vCPUs (AMD EPYC).", "Together these used 57 vCPU-minutes."]}}